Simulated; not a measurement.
{"formula": "MnAu3", "space_group": "Pmmn", "property": "electric field gradients and quadrupole couplings", "method": {"name": "r²SCAN", "program": "dft", "known_error": "These runs use the DFT code's usual PAW data, as the ground state did."}, "notes": ["The gradients are for atoms at rest. Vzz is the tensor's principal value of largest size. A coupling is the size of eQVzz/h, for the isotope's tabulated quadrupole moment Q (Stone, IAEA, INDC(NDS)-0833, 2021). A site's number counts its element's sites in the structure's order.", "Spin–orbit coupling is left out, which can move the gradients at and beside Au. In our tests it moved some heavy elements' by next to nothing, and Bi's in Bi₂Se₃ by over half.", "The gradients are those of the magnetic state, whose order, uneven filling of the orbitals or slight distortion can give a site a gradient or an asymmetry that the structure's symmetry forbids. Where it makes a site's atoms differ, the largest is given. An NQR line leaves out the hyperfine field of that order, which would split it.", "The remaining notes are on the crystal's structure and ground state.", "A non-collinear magnetic order, of which none was calculated, may be lower.", "r²SCAN can give a metal moments that are too large, or that the real one lacks, and can choose the wrong order."], "caution": "Some of these results are doubtful; see the notes after them.", "structure": {"origin_choice": 2, "cell": {"a": 4.763, "b": 5.701, "c": 4.997}, "sites": [["Mn", "2a", 0.25, 0.25, 0.1601], ["Au", "2b", 0.25, 0.75, 0.1544], ["Au", "4e", 0.25, 0.0001, 0.6643]], "relaxed_in": "r²SCAN", "starting_structure": "a calculated one from the Open Quantum Materials Database"}, "values": {"sites": {"Mn": {"Vzz_1e21_V_per_m2": 0.77, "asymmetry": 0.4, "isotope": "55Mn", "quadrupole_coupling_size_MHz": 6.12, "highest_NQR_line_MHz": 1.78}, "Au1": {"Vzz_1e21_V_per_m2": -8.42, "asymmetry": 0.85, "Vzz_axis": "along c", "isotope": "197Au", "quadrupole_coupling_size_MHz": 111, "highest_NQR_line_MHz": 61.9}, "Au2": {"Vzz_1e21_V_per_m2": -3.38, "asymmetry": 0.6, "Vzz_axis": "at 30° to its shortest bond (to Au)", "isotope": "197Au", "quadrupole_coupling_size_MHz": 44.7, "highest_NQR_line_MHz": 23.6}}}, "ground_state": {"method": "r²SCAN", "program": "dft", "energy_above_hull_meV_per_atom": 9, "magnetic_order": "ferromagnetic"}, "notes_on_the_results": {"notes": ["By Löwdin's projections in the DFT code, Au1's d orbitals hold 9.75 electrons, and dxy + dx²−y² − (dxz + dyz)/2 − dz² is 0.00, with z along the axis of Vzz; Au2's d orbitals hold 9.74 electrons, and dxy + dx²−y² − (dxz + dyz)/2 − dz² is +0.01, with z along the axis of Vzz. These counts move charge from anions to cations, so they compare only between sites with like neighbours, and to about 0.03 electron. A positive imbalance makes Vzz more positive, but uneven p orbitals, which aren't counted, often outweigh it.", "The gradient at Au1 and Au2 is less sure than the known error says. Those of linear gold(I) were 11 to 38% too small, and those of square-planar gold(III) up to 1.9 mm/s off, most of all where the measured one is near zero.", "At Mn, a coarser mesh of k-points may change the gradient by up to a quarter, or by 0.04 × 10²¹ V/m² where it is small.", "Where the asymmetry is near 1, Vzz's sign and axis say little."]}, "run_times": {"this_property": ["r²SCAN single point with electric field gradients (8 atoms, 2,880 k-points, spin-polarised): 79 s on 16 vCPUs (Intel Xeon).", "r²SCAN single point with electric field gradients on a coarser k-mesh as a check, 3 runs (8 atoms, 1,296 k-points, spin-polarised): 35 to 53 s each on 16 vCPUs (Intel Xeon), summing to 2.1 min.", "r²SCAN search for the lowest filling of the orbitals with electric field gradients on a coarser k-mesh as a check (8 atoms, 1,296 k-points, spin-polarised): 50 s on 16 vCPUs (Intel Xeon).", "r²SCAN single point (8 atoms, 720 k-points, spin-polarised): 46 s on 16 vCPUs (AMD EPYC).", "Together these used 80 vCPU-minutes."]}}